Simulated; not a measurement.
{"material": "amorphous SiO₂/largely crystalline HfO₂ with an oxide layer of 75% Be and 25% Ti", "family": "dipole layers between amorphous silica and largely crystalline hafnia", "design": {"dopant": "Ti", "codopant": "Be", "share": 75}, "added_cations_1e14_per_cm2": {"Be": 5.44, "Ti": 1.81}, "method": "Learned potentials made this structure. NEP89 quenched the two films, and PET-MAD relaxed them, and then, with every mass set to 25 u, melted the middle of the stack at 5000 K, held it at 3200 K for 4.5 ps, cooled it to 1400 K in 9 ps and then to 100 K, and relaxed it. r²SCAN at 500 eV (PAW, Γ point, dipole correction) then relaxed it for up to 12 steps, towards 0.12 eV/Å. Atoms tagged 0 stayed where the potentials put them, and those tagged 2 moved as one body. The undoped stacks' and crystalline oxides' values were calculated beforehand in the DFT code, with the same PAW files. A threshold shift is the vacuum step of a blank, which is the same stack with a layer of HfO₂, less this stack's.", "check_against_measurements": "This method missed its check: for six elements, differences between mean shifts were 0.32 V off, where 0.25 was allowed and predicting no change gives 0.44. That supports a large change's direction, and not its size. The other quantities are unchecked. No measured shift was compared for Be. Measured with Ti alone, in other stacks: about +0.25 V for 1 nm of its oxide (Maeng et al., Applied Physics Letters 96, 082905, 2010).", "limits": "There is no silicon channel, gate metal or fixed charge, and the layer was put at the interface by hand. The potentials have no explicit long-range electrostatics. PET-MAD's energies favour large dipoles more than r²SCAN's do, so it probably exaggerates differences between layers. The slab's free faces can set its gap. The melt's height is fixed by an assumed volume for each oxide, which the added thickness mostly repeats.", "note": "This is one small glass. Its step scatters from glass to glass by 0.6 to 1.2 V, depending on the layer, so only the mean of many is a prediction. A state's shares are as the DFT code divides it among the atoms, and another division would give other shares.", "zero_of_the_shifts": "The blank only adds HfO₂ to HfO₂, which should shift nothing, yet its vacuum step lies 0.26 ± 0.05 V from that of the stack with no layer, for an unknown cause. So the zero of these shifts is unsure by about that much, and those from the blank were mostly more negative than the measured ones.", "threshold_shift_of_all_cells_V": {"mean": 0.125, "standard_error": 0.074, "cells": 128, "mean_from_the_stack_with_no_layer": 0.389}, "r2SCAN": {"vacuum_step_hafnia_less_silica_eV": -0.791, "slab_gap_eV": 3.508, "highest_filled_state_shares": {"Si": 0.0, "O": 0.95, "Hf": 0.05, "Be": 0.0, "Ti": 0.0}, "lowest_empty_state_shares": {"Si": 0.0, "O": 0.21, "Hf": 0.03, "Be": 0.02, "Ti": 0.74}, "threshold_shift_V": -0.171, "largest_force_left_eV_per_angstrom": 0.098, "dopants": {"Be": {"effective_coordination_number": 3.58, "oxygen_bond_angstrom": 1.625, "share_of_its_oxygens_on_Si": 0.22, "share_of_its_oxygens_on_Hf": 0.78}, "Ti": {"effective_coordination_number": 4.47, "oxygen_bond_angstrom": 1.878, "share_of_its_oxygens_on_Si": 0.6, "share_of_its_oxygens_on_Hf": 0.3}}, "Si_O_Si_bridges": 42, "oxygens_on_one_Si": 12, "O_O_bonds": 0}, "structure_from_the_learned_potentials": {"cell_angstrom": [10.5, 10.5, 28.0], "elements": "Si O Si O O Si Si O Si O O O O Si O Si O O O O Si O Si O O Si Si Si O O O O Si O O Si O O O Si O O O Si O Si O O O O O O O Si Si O O O O O O O Si Si Si O Si O O Si O O Hf Hf Hf Hf Hf O O O Hf Hf O Hf Hf O O O O O O Hf O O O O O O Hf Hf O Hf O O O O O O Hf O O O Hf O Hf O Hf Hf O O O O O Hf O Hf O O O O O Hf Hf O Hf Hf O O O O O O O O O Be O Be Be O O O Be O Ti O O O Be O Ti Be", "tags": "111100101001000000000101111000010101001010100010101100110001111111110011222122222111221121121212111112121112121222121121221212121221122121112122111111111111111111", "positions_angstrom": [[7.125, 4.78, 9.119], [3.579, 10.187, 12.094], [9.106, 10.323, 14.286], [9.137, 0.665, 12.882], [0.617, 8.298, 5.781], [5.634, 7.336, 8.462], [4.416, 8.985, 12.694], [6.863, 6.361, 8.911], [10.407, 8.086, 11.564], [8.092, 10.269, 7.858], [0.619, 5.64, 5.917], [4.776, 7.757, 9.769], [3.835, 1.949, 5.291], [0.667, 4.243, 6.747], [4.625, 6.351, 7.636], [8.202, 0.136, 6.263], [4.425, 3.103, 7.532], [7.179, 9.641, 5.451], [0.771, 4.534, 8.346], [8.822, 2.155, 8.492], [4.677, 1.736, 8.371], [5.944, 3.866, 9.791], [8.435, 2.931, 7.125], [2.275, 9.171, 9.756], [7.393, 6.546, 12.548], [5.366, 4.103, 11.298], [3.152, 2.46, 10.831], [1.352, 7.004, 6.377], [7.817, 1.752, 6.14], [5.42, 7.312, 5.29], [9.778, 3.491, 6.425], [0.594, 4.704, 11.016], [3.579, 0.453, 5.934], [6.636, 4.053, 12.343], [2.006, 3.444, 6.314], [3.866, 6.807, 10.742], [9.753, 10.49, 5.783], [1.272, 7.04, 8.011], [3.742, 7.604, 12.157], [5.799, 8.831, 5.856], [8.895, 8.858, 11.693], [2.869, 7.014, 5.829], [1.994, 1.65, 11.538], [7.788, 0.97, 8.906], [6.238, 1.427, 8.695], [0.658, 9.84, 6.279], [8.19, 4.902, 10.376], [2.009, 0.063, 5.724], [1.095, 4.692, 13.726], [0.725, 9.852, 7.888], [7.955, 0.556, 10.458], [0.06, 0.162, 10.64], [3.978, 0.544, 7.512], [3.627, 3.347, 6.137], [0.152, 5.132, 12.511], [0.011, 7.921, 9.956], [5.976, 8.555, 7.449], [4.214, 4.76, 5.538], [7.401, 4.099, 7.648], [3.646, 3.376, 15.182], [10.35, 6.736, 12.421], [3.95, 1.535, 9.789], [7.901, 5.057, 11.974], [1.591, 4.855, 9.757], [9.171, 0.043, 11.383], [4.293, 3.052, 11.865], [1.084, 8.511, 8.865], [9.169, 4.512, 12.783], [4.566, 9.791, 5.373], [4.319, 6.324, 6.033], [0.049, 9.832, 14.746], [2.681, 3.687, 9.892], [6.85, 4.389, 21.179], [9.437, 2.635, 22.277], [4.187, 9.638, 22.27], [5.538, 3.251, 14.909], [9.44, 9.635, 22.275], [8.29, 0.889, 22.703], [5.441, 6.136, 20.694], [2.719, 6.138, 20.89], [1.603, 4.388, 21.181], [5.29, 6.243, 18.547], [6.33, 7.302, 14.903], [0.264, 2.812, 18.318], [9.436, 6.134, 22.277], [5.481, 4.391, 22.654], [1.932, 5.26, 16.975], [1.378, 4.387, 19.116], [0.231, 7.89, 22.643], [2.821, 2.64, 17.818], [9.427, 7.588, 18.722], [1.604, 7.889, 21.174], [2.485, 6.225, 10.102], [8.289, 4.388, 22.705], [6.143, 9.896, 16.757], [0.23, 4.384, 22.651], [0.598, 2.779, 16.37], [1.132, 0.938, 18.943], [1.536, 8.808, 15.576], [6.229, 9.941, 14.718], [3.961, 0.655, 18.562], [6.852, 7.883, 21.175], [4.342, 8.973, 14.378], [2.716, 2.64, 20.893], [6.518, 0.873, 19.018], [9.137, 10.134, 17.885], [0.491, 7.834, 16.831], [0.192, 2.63, 20.695], [4.825, 2.6, 18.613], [7.971, 6.134, 20.883], [6.703, 7.984, 19.071], [5.438, 2.646, 20.694], [6.854, 0.888, 21.175], [2.716, 9.639, 20.882], [0.364, 9.398, 18.476], [5.48, 0.89, 22.642], [7.724, 0.779, 17.37], [5.203, 9.564, 18.605], [8.29, 7.881, 22.703], [1.928, 10.072, 17.064], [7.966, 2.64, 20.889], [3.04, 7.892, 22.7], [7.296, 6.296, 17.432], [4.187, 2.64, 22.28], [1.532, 7.851, 19.138], [1.601, 0.888, 21.176], [8.763, 2.417, 17.906], [3.04, 0.887, 22.701], [9.632, 4.756, 17.929], [0.189, 9.639, 20.69], [5.481, 7.889, 22.646], [7.775, 4.192, 17.438], [1.814, 4.02, 15.461], [3.04, 4.392, 22.71], [4.189, 6.139, 22.279], [0.459, 6.284, 18.378], [5.439, 9.634, 20.687], [4.214, 7.894, 18.385], [4.095, 4.559, 18.699], [6.6, 4.321, 19.018], [0.196, 6.134, 20.696], [5.018, 5.465, 13.927], [0.23, 0.883, 22.649], [7.963, 9.636, 20.893], [2.592, 7.176, 15.027], [7.981, 7.396, 18.367], [6.062, 9.061, 12.602], [2.492, 0.942, 17.965], [2.662, 4.28, 18.124], [1.072, 8.968, 12.261], [8.035, 9.084, 14.048], [7.048, 4.622, 15.548], [6.34, 6.308, 13.698], [6.048, 2.657, 16.919], [1.899, 10.278, 11.207], [8.168, 0.628, 15.356], [5.754, 1.336, 14.394], [4.937, 6.014, 16.524], [7.566, 8.33, 12.663], [4.785, 5.574, 11.184], [4.355, 6.831, 14.992], [6.561, 6.161, 16.021]]}, "structure_after_r2SCAN": {"cell_angstrom": [10.5, 10.5, 28.0], "elements": "Si O Si O O Si Si O Si O O O O Si O Si O O O O Si O Si O O Si Si Si O O O O Si O O Si O O O Si O O O Si O Si O O O O O O O Si Si O O O O O O O Si Si Si O Si O O Si O O Hf Hf Hf Hf Hf O O O Hf Hf O Hf Hf O O O O O O Hf O O O O O O Hf Hf O Hf O O O O O O Hf O O O Hf O Hf O Hf Hf O O O O O Hf O Hf O O O O O Hf Hf O Hf Hf O O O O O O O O O Be O Be Be O O O Be O Ti O O O Be O Ti Be", "tags": "111100101001000000000101111000010101001010100010101100110001111111110011222122222111221121121212111112121112121222121121221212121221122121112122111111111111111111", "positions_angstrom": [[7.113, 4.775, 9.118], [3.568, 10.208, 11.982], [8.986, 10.362, 14.24], [9.032, 0.699, 12.836], [0.617, 8.298, 5.781], [5.634, 7.336, 8.462], [4.373, 8.996, 12.598], [6.863, 6.361, 8.911], [10.393, 8.085, 11.56], [8.092, 10.269, 7.858], [0.619, 5.64, 5.917], [4.756, 7.774, 9.746], [3.835, 1.949, 5.291], [0.667, 4.243, 6.747], [4.625, 6.351, 7.636], [8.202, 0.136, 6.263], [4.425, 3.103, 7.532], [7.179, 9.641, 5.451], [0.771, 4.534, 8.346], [8.822, 2.155, 8.492], [4.677, 1.736, 8.371], [5.938, 3.85, 9.778], [8.435, 2.931, 7.125], [2.259, 9.153, 9.748], [7.348, 6.543, 12.523], [5.338, 4.114, 11.272], [3.137, 2.46, 10.824], [1.352, 7.004, 6.377], [7.817, 1.752, 6.14], [5.42, 7.312, 5.29], [9.778, 3.491, 6.425], [0.563, 4.684, 11.007], [3.579, 0.453, 5.934], [6.598, 4.064, 12.329], [2.006, 3.444, 6.314], [3.836, 6.81, 10.698], [9.753, 10.49, 5.783], [1.272, 7.04, 8.011], [3.684, 7.607, 12.103], [5.799, 8.831, 5.856], [8.881, 8.851, 11.682], [2.869, 7.014, 5.829], [1.958, 1.658, 11.507], [7.788, 0.97, 8.906], [6.238, 1.427, 8.695], [0.658, 9.84, 6.279], [8.179, 4.89, 10.37], [2.009, 0.063, 5.724], [1.058, 4.644, 13.702], [0.725, 9.852, 7.888], [7.919, 0.531, 10.444], [0.024, 0.152, 10.628], [3.978, 0.544, 7.512], [3.627, 3.347, 6.137], [0.122, 5.115, 12.502], [-0.008, 7.919, 9.949], [5.976, 8.555, 7.449], [4.214, 4.76, 5.538], [7.401, 4.099, 7.648], [3.538, 3.294, 15.027], [10.338, 6.725, 12.403], [3.943, 1.545, 9.783], [7.872, 5.06, 11.964], [1.572, 4.844, 9.761], [9.133, 0.032, 11.368], [4.274, 3.062, 11.857], [1.068, 8.504, 8.86], [9.132, 4.516, 12.782], [4.566, 9.791, 5.373], [4.319, 6.324, 6.033], [-0.056, 9.927, 14.679], [2.676, 3.693, 9.892], [6.574, 4.404, 21.044], [9.161, 2.65, 22.143], [3.911, 9.653, 22.136], [5.413, 3.199, 14.757], [9.163, 9.65, 22.14], [8.014, 0.904, 22.568], [5.165, 6.151, 20.56], [2.443, 6.153, 20.755], [1.327, 4.404, 21.047], [5.035, 6.273, 18.411], [6.19, 7.317, 14.812], [-0.016, 2.821, 18.213], [9.16, 6.149, 22.142], [5.205, 4.406, 22.519], [1.721, 5.229, 16.819], [1.136, 4.392, 18.974], [-0.045, 7.906, 22.509], [2.623, 2.682, 17.599], [9.196, 7.602, 18.528], [1.328, 7.904, 21.039], [2.448, 6.224, 10.09], [8.013, 4.404, 22.571], [5.957, 9.898, 16.66], [-0.046, 4.399, 22.517], [0.341, 2.72, 16.28], [0.927, 0.968, 18.813], [1.401, 8.847, 15.47], [6.134, 9.902, 14.643], [3.738, 0.71, 18.444], [6.576, 7.898, 21.041], [4.239, 9.006, 14.267], [2.44, 2.656, 20.759], [6.278, 0.891, 18.901], [8.926, 10.18, 17.811], [0.315, 7.87, 16.68], [-0.084, 2.646, 20.561], [4.612, 2.646, 18.465], [7.695, 6.149, 20.749], [6.46, 8.014, 18.94], [5.162, 2.662, 20.56], [6.578, 0.903, 21.041], [2.44, 9.654, 20.748], [0.156, 9.417, 18.339], [5.204, 0.905, 22.508], [7.506, 0.803, 17.281], [4.953, 9.598, 18.477], [8.014, 7.896, 22.568], [1.772, 10.108, 16.953], [7.69, 2.655, 20.754], [2.764, 7.907, 22.566], [7.053, 6.302, 17.339], [3.911, 2.655, 22.145], [1.28, 7.855, 19.007], [1.325, 0.903, 21.041], [8.501, 2.45, 17.829], [2.764, 0.902, 22.567], [9.402, 4.772, 17.781], [-0.087, 9.654, 20.555], [5.205, 7.904, 22.512], [7.542, 4.216, 17.308], [1.692, 3.868, 15.427], [2.764, 4.407, 22.576], [3.912, 6.154, 22.145], [0.226, 6.298, 18.204], [5.163, 9.649, 20.552], [3.972, 7.926, 18.246], [3.847, 4.591, 18.57], [6.336, 4.306, 18.877], [-0.08, 6.149, 20.562], [4.877, 5.498, 13.771], [-0.046, 0.898, 22.515], [7.687, 9.651, 20.759], [2.453, 7.238, 14.892], [7.736, 7.419, 18.24], [6.014, 9.025, 12.513], [2.28, 0.987, 17.834], [2.42, 4.287, 18.002], [1.054, 8.975, 12.26], [7.97, 9.081, 14.0], [6.858, 4.654, 15.412], [6.242, 6.294, 13.639], [5.864, 2.656, 16.774], [1.866, 10.288, 11.175], [8.022, 0.649, 15.288], [5.651, 1.286, 14.27], [4.727, 6.039, 16.38], [7.513, 8.309, 12.633], [4.772, 5.582, 11.103], [4.194, 6.849, 14.821], [6.344, 6.168, 15.924]]}, "run_times": ["melt and quench of 2 cells with the learned potential PET-MAD, 64 runs (162 atoms): 3,351 to 7,059 s each on 4 vCPUs (AMD EPYC).", "r²SCAN relaxation, 128 runs (162 atoms): 124 to 1,234 s each on 16 vCPUs (AMD EPYC, Intel Xeon).", "HSE06 single point, 4 runs (162 atoms): 381 to 1,154 s each on 16 vCPUs (AMD EPYC, Intel Xeon)."]}